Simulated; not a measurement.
{"formula": "PbS", "space_group": "Fm-3m", "property": "dielectric response", "method": {"name": "r²SCAN perturbation theory for the field, and r²SCAN+rVV10 finite displacements for the vibrations, at 0 K", "program": "dft", "known_error": "In our tests of r²SCAN on salts of Pb or Bi, without spin–orbit coupling, the static permittivity was typically 17% from the measured one and up to 68% (12 crystals), and the electronic permittivity was typically 26% too low where it was over 10 (6 crystals)."}, "notes": ["The indices and the reflectance, at normal incidence, hold well below the gap and above the vibrations, and the polarisability is by Clausius and Mossotti's relation.", "The listed frequencies are harmonic, at Γ and transverse, with each degenerate set given once. Stability away from Γ wasn't calculated.", "The remaining notes are on the crystal's structure and ground state.", "The ground state's two gaps alone don't show whether spin–orbit coupling has inverted the bands.", "Without spin–orbit coupling, the gap in r²SCAN+rVV10 of a compound of Pb, Bi or Po can be far wider than the real one, as it is in PbTe and Bi₂Te₃.", "With spin–orbit coupling a gap in r²SCAN+rVV10 is usually too narrow, unless the bands are inverted, so it needn't be nearer the real one than the gap without."], "caution": "Some of these results are doubtful; see the notes after them.", "structure": {"cell": {"a": 5.941}, "sites": [["Pb", "4a", 0, 0, 0], ["S", "4b", 0.5, 0.5, 0.5]], "relaxed_in": "r²SCAN+rVV10", "starting_structure": "a calculated one from the Materials Project"}, "values": {"static_permittivity": 194, "electronic_permittivity": 14.4, "ionic_permittivity": 179, "refractive_index": 3.79, "principal_refractive_indices": [3.789, 3.789, 3.789], "birefringence": 0.0, "reflectance_below_the_gap": 0.339, "electronic_polarisability_Å3_per_formula_unit": 10.2, "static_permittivity_tensor": [[194, 0, 0], [0, 194, 0], [0, 0, 194]], "electronic_permittivity_tensor": [[14.4, 0, 0], [0, 14.4, 0], [0, 0, 14.4]], "born_charges_e": [{"site": "Pb", "mean": 4.47}, {"site": "S", "mean": -4.47}], "infrared_active_frequencies_cm-1": [61], "permittivity_that_each_adds": [179], "other_optical_frequencies_cm-1": [], "highest_polar_longitudinal_frequency_cm-1": 225}, "measured": ["The measured highest zone-centre phonon that isn't an LO mode is 65 cm⁻¹, at 300 K (quoted by Zhang et al., Physical Review B, 2009).", "The measured static permittivity is 175, from measured optical phonon frequencies (quoted by Egerton, thesis, 1968).", "The measured electronic permittivity is 17.2 (quoted by Zhang et al., Physical Review B, 2009).", "A measured frequency includes anharmonicity, which a harmonic one leaves out, and a mode that the measurement doesn't see can lie higher.", "A static permittivity can change greatly with temperature where a phonon is soft.", "Measured: electronic permittivity 17.2 (cubic).", "Measured: electronic permittivity 17 (cubic).", "Measured: electronic permittivity 18.4 (rock-salt).", "Measured: highest zone-centre phonon 65.04 cm⁻¹ (300 K, zone-centre TO phonon).", "Measured: refractive index 3.91 (average index).", "Measured: refractive index 4 (at 1000 nm).", "Measured: refractive index 3.91 (average index, visible light).", "Measured: static permittivity 169 (298 K).", "Measured: static permittivity 172 (300 K, low frequency).", "Measured: static permittivity 172 (300 K).", "Measured: zone-centre LO phonon 212 cm⁻¹ (cubic).", "Measured: zone-centre LO phonon 223 cm⁻¹ (cubic).", "Measured: zone-centre LO phonon 212 cm⁻¹ (single crystal, 298 K, infrared reflectivity oscillator fit)."], "ground_state": {"method": "r²SCAN+rVV10", "program": "dft", "energy_above_hull_meV_per_atom": 0, "magnetic_order": "none"}, "notes_on_the_results": {"notes": ["The least direct gap is only 0.58 eV in r²SCAN+rVV10, whose gaps are usually too narrow, and spin–orbit coupling is left out, so the electronic permittivity and the figures that follow from it may be far off.", "The ions' part of the static permittivity comes from the vibration at 61 cm⁻¹, whose kinetic energy is 87% S and 13% Pb.", "Spin–orbit coupling more than halves the gap in r²SCAN+rVV10, so these values, which leave it out, may be far off.", "The structure's symmetry forbids piezoelectricity.", "The remaining notes are on the crystal's structure and ground state.", "The crystal's relaxation began in space group Pnma with 8 atoms in the primitive cell, and ended within 0.03 Å of the higher symmetry of space group Fm-3m."]}, "run_times": {"this_property": ["r²SCAN+rVV10 finite-difference Γ-point phonons with their ground state (2 atoms, 9×9×9 k-mesh): 12 s on 4 vCPUs (Intel Xeon).", "r²SCAN+rVV10 finite-difference Γ-point phonons with their ground state (2 atoms, 14×14×14 k-mesh): 13 s on 16 vCPUs (Intel Xeon).", "r²SCAN DFPT permittivity and Born charges with their ground state (2 atoms, 9×9×9 k-mesh, further k-points of its own for the field's response): 24 s on 4 vCPUs (AMD EPYC).", "Together these used 5.9 vCPU-minutes."]}}